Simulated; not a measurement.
{"formula": "Y2MgGeO6", "space_group": "R-3", "property": "effective masses", "method": {"name": "r²SCAN without spin–orbit coupling or phonons, as the bare bands' conductivity masses, averaged over each edge's carriers at 300 K", "program": "The DFT code and BoltzTraP2 26.3.1", "known_error": "In our tests against HSE06 with spin–orbit coupling, r²SCAN's mean masses were 8% off for the electrons of 12 semiconductors and 13% off for the holes of nine, which were mostly too light."}, "notes": ["A carrier's mass is the harmonic mean over directions.", "The distance to the next band is the least at one k-point, among the states within 0.1 eV of the edge.", "The remaining notes are on the crystal's structure and ground state.", "The gap in r²SCAN is typically 20 to 30% too narrow, by our tests."], "values": {"electron_mass_mₑ": 1.8, "electron_masses_by_direction_mₑ": {"in the ab plane": 3.1, "along c": 0.96}, "electron_density_of_states_mass_mₑ": 2.6, "effective_density_of_conduction_states_at_300_K_per_cm3": 1.1e+20, "conduction_bottom_at": "Γ", "distance_to_the_next_conduction_band_eV": 0.05, "hole_mass_mₑ": 2.1, "hole_masses_by_direction_mₑ": {"in the ab plane": 3.5, "along c": 1.2}, "hole_density_of_states_mass_mₑ": 5.7, "effective_density_of_valence_states_at_300_K_per_cm3": 3.4e+20, "valence_top_at": "Γ", "distance_to_the_next_valence_band_eV": 0.2}, "structure": {"cell": {"a": 5.422, "c": 12.884}, "sites": [["Y", "6c", 0, 0, 0.2582], ["Mg", "3a", 0, 0, 0], ["Ge", "3b", 0, 0, 0.5], ["O", "18f", 0.0208, 0.4204, 0.2502]], "relaxed_in": "r²SCAN", "starting_structure": "a calculated one from the Alexandria database"}, "ground_state": {"method": "r²SCAN", "program": "dft", "energy_above_hull_meV_per_atom": 52, "magnetic_order": "none"}, "notes_on_the_results": {"notes": ["The remaining notes are on the crystal's structure and ground state.", "The crystal lies 52 meV per atom above another structure of this formula, one from our own calculations in space group P2_1/c."]}, "run_times": {"this_property": ["r²SCAN single point with band energies (10 atoms, 98 k-points, bands at 90 k-points): 9 s on 4 vCPUs (AMD EPYC).", "r²SCAN single point with band energies, 4 runs (10 atoms, 98 k-points): from 8 s (bands at 298 k-points) to 9 s (bands at 320 k-points) on 16 vCPUs (AMD EPYC), summing to 34 s.", "BoltzTraP2, band interpolation and Boltzmann transport (10 atoms, 7 bands, 623 irreducible k-points): 15 s on 4 vCPUs (AMD EPYC).", "Together these used 11 vCPU-minutes."]}}